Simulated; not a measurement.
{"formula": "CaIr2B2", "space_group": "Fddd", "property": "Bader charges", "method": {"name": "r²SCAN, with Bader's analysis of the density", "program": "our DFT code", "known_error": "In our tests on over 100 crystals, our DFT code's and VASP's mean charges of an element differed by 0.01 e in the median, and by about 0.3 e at most, in perchlorates, where our DFT code's match a calculation with all the electrons."}, "notes": ["A Bader charge is not an oxidation state: in a salt it's usually smaller, and in an alloy it also counts how the atoms share the space.", "Our own script averages the atoms' charges, and gives any maximum of the density on a bond between two like atoms of a non-metal or metalloid to those atoms.", "Electrons between the atoms, as in an electride, count as an atom's unless the density has a maximum there.", "The values leave out spin–orbit coupling."], "structure": {"origin_choice": 2, "cell": {"a": 5.949, "b": 9.243, "c": 10.654}, "sites": [["Ca", "8a", 0.125, 0.125, 0.125], ["Ir", "16g", 0.125, 0.125, 0.4947], ["B", "16f", 0.125, 0.4473, 0.125]], "relaxed_in": "r²SCAN", "starting_structure": "a measured one from the Crystallography Open Database"}, "values": {"mean_charges_e": {"Ca": 1.47, "Ir": -0.86, "B": 0.12}, "mean_basin_volumes_Å3": {"Ca": 13.0, "Ir": 21.2, "B": 9.0}}, "ground_state": {"method": "r²SCAN", "program": "our DFT code", "energy_above_hull_meV_per_atom": 0, "magnetic_order": "none"}, "run_times": {"this_property": ["Our DFT code, r²SCAN single point with Bader charges (10 atoms, 9×9×9 k-mesh): 42 s on 4 vCPUs (AMD EPYC)."]}}